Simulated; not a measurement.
{"reaction": "[MnCl₃(H₂O)₃] + e⁻ ⇌ [MnCl₃(H₂O)₂]⁻ + H₂O", "what": "Reduction of Mn(III) with 3 × chloride, at a net charge of 0, to Mn(II), with no proton", "ligand": {"name": "chloride", "as_a_neutral_molecule": "HCl", "SMILES_without_its_movable_protons,_and_with_its_donors_numbered": "[Cl-:1]"}, "about": "An equilibrium in water at 25 °C and infinite dilution, of the sort that decides what wet etches, cleans and polishes dissolve and keep in solution. A complex here has one central atom, and is given in its lowest form found, with whatever number of bound waters that has. Ions and ligands are crossed to fill series, so many of these species would really precipitate, polymerise or react further, or form too slowly to be seen, and none of that is considered.", "series": ["Reduction of M(III) with 3 × chloride, at a net charge of 0, to M(II), with no proton", "Reduction of Mn(III) with 3 × L, at a net charge of 0, to Mn(II), with no proton", "Reduction of Mn(III) with n × chloride, at a net charge of +3 − n, to Mn(II), with no proton", "Reduction of Mn(III) with 3 × chloride, at a net charge of q, to Mn(II), with no proton"], "method": {"solvent": "There are two models of the water, both inside a continuum. The fuller one gives each solute 12 explicit outer waters, beyond any that are bound to its centre. The other has no outer waters. The continuum has no hydrogen bonds, and hydrates small or highly charged ions too weakly, so without outer waters a reaction that neutralises charge is often too favourable by many powers of ten.", "structures": "The learned potential OrbMol-v2, with a cheap continuum and corrections from DFT, searched the number of bound waters, the donors, the protons' places, the shape and the conformation. The lowest forms were then relaxed in B3LYP-D4 by PySCF, in C-PCM water with SMD's radii, with def2-SVP on H to F, def2-TZVP on heavier atoms (less the main groups' f functions), and diffuse functions on N, chalcogens and halogens. They were ranked by their free energy in ωB97M-V, the main method, less 8 kJ/mol for each bound water, which is our estimate of its gain from outer waters. The lowest was given outer waters, as were any close second and any likely form with one or two more bound waters, which may last only among outer ones. The lowest of those was then taken, by that method and the potential's vibrations, or by DFT's own where those were in doubt. It's used in every method. The model with no outer waters uses the form from which that cluster was begun, which needn't be its own lowest. Except under its clusters, a species is described below as it is with no outer waters.", "outer_waters": "The learned potential searched about 250 arrangements of the outer waters on that form, and B3LYP-D4 relaxed the whole of the likeliest cluster in which the solute keeps its protons and ligands. Its vibrations are from one-sided differences of DFT's forces, less the potential's estimate of their anharmonic error. A solute X has the chemical potential of X(H₂O)₁₂, less that of (H₂O)₁₂ at a twelfth of the liquid's concentration. One minimum so stands for the liquid's many arrangements. Bound waters may come off as it relaxes, which leaves more than 12 outer ones, and those further ones are subtracted at water's own chemical potential. The solute's conformation isn't searched again among the waters, so it may keep an inner hydrogen bond that they would really open. A free ligand, or an ion with only water's ligands, usually has the mean of two or three independent searches. Any CCSD(T) value with outer waters is ωB97M-V's, plus what CCSD(T) changes in the reaction without them, in which each proton is for this counted as H₃O⁺ less H₂O. There is none if a species has another form among the waters.", "free_energies": "All methods share the terms for nuclear motion: a rigid rotor with B3LYP-D4's unscaled harmonic vibrations, from differences of its forces, with Grimme's free-rotor entropy for modes under about 100 cm⁻¹. Small imaginary wavenumbers, which waters' nearly free turns often give, count as real. The terms include the spin's multiplicity and the symmetry number, which for a complex and its clusters is that of its donors on the nearest ideal polyhedron, halved if it's chiral and its ligand isn't. A linear complex has the whole molecule's, if that is larger. Other forms, conformers and orbital degeneracy aren't counted. Solutes are at 1 mol/L, and water is the pure liquid.", "stand_ins": "So it searched again, with a closed-shell element standing in for the centre, for the forms of [MnCl₃(H₂O)₃], and for the forms and outer waters of [MnCl₃(H₂O)₂]⁻. DFT relaxed both results with the real element, and the second was taken if it was clearly lower or a new form.", "energies": "Final energies are single points by PySCF, in the def2-TZVPD basis with density fitting, in SMD's continuum of water at 25 °C, with SMD18's radii for Br and I and at least 2 Å for each metal. Elements past Kr have def2's scalar-relativistic core potentials, and there is no other relativity, no spin–orbit coupling and no counterpoise correction. The second continuum is C-PCM, with 1.2 times the van der Waals radii (1.32 Å for H, and at least 2.4 Å for metals) and no surface tensions. The values in a vacuum are on the same structures. There most ions with two or more negative charges don't bind their last electrons, which only the basis holds in. Open shells are unrestricted. Several fillings of the centre's open shell were tried where its levels lie close.", "water": "With outer waters, a water molecule's chemical potential is the step from (H₂O)₁₂ to (H₂O)₁₃, by the means of about 16 searches of each. Without them, it's that of one molecule in the continuum, at 55.34 mol/L.", "protons": "With outer waters, the proton's chemical potential is calculated, as the step from (H₂O)₁₂ to H⁺(H₂O)₁₂. Without them it isn't calculated: its hydration free energy is −1112.5 kJ/mol, which Tissandier and colleagues derived from measurements (as given by Kelly, Cramer and Truhlar, J. Phys. Chem. B 111, 408).", "electrons": "The electron is at the standard hydrogen electrode, with H₂ gas at 1 bar calculated in the same method.", "properties": "Charges, spins and Wiberg's bond orders are of ωB97M-V's orbitals in SMD, in intrinsic atomic orbitals that are built on the free atoms' Hartree–Fock orbitals. The frontier levels are that calculation's too, where the lowest empty one is often a diffuse state, and the dipole is about the centre of mass.", "tests": "Of 464 species that were searched again with twice the starts, 13 came out over 14 kJ/mol lower with outer waters, which is 2.5 powers of ten in a constant, and 13 as much higher. The largest fall was 25 kJ/mol. Of 925 searches of outer waters on ions that had several, 1 ended over 25 kJ/mol above their middle one, or the lower of two. Such a stray is left out, but wouldn't be noticed in a complex with a ligand, which nearly always has only one. In 189 reactions with no outer waters, ωB97M-V/def2-QZVPPD was 2.9 kJ/mol from the main method on average (4.2% of their free energies' mean size). In 189 reactions with no outer waters, ωB97M-V by Psi4 was 0.9 kJ/mol from the main method on average (1.3% of their free energies' mean size).", "runs": "The runs below include those on rival forms, whose warnings needn't apply to the forms that are used."}, "results": [{"model": "with 12 outer waters", "equation": "[MnCl₃(H₂O)₃] + e⁻ ⇌ [MnCl₃(H₂O)₂]⁻ + H₂O", "known_error": "Against 76 potentials that were measured, or follow from measured constants, ωB97M-V's values with 12 outer waters were 0.20 V off on average (34% of their mean size), with a mean error of +0.12. The other methods' average misses were: PBE0-D3(BJ) 0.19, r²SCAN-D4 0.31, CCSD(T) 0.08 (on 12). Between like-charged cases that differ only in the ion or the ligand, the 104 changes were off by 35% of their measured mean size, and 96% of the 83 of 0.2 V or more had the right sign. Within one oxidation state, the 46 changes were off by 14% of their measured mean size, and 100% of the 35 of 0.2 V or more had the right sign. The check of ωB97M-V, whose marks were 0.3 V, 50% and 85%, was passed. For the 5 with this case's charges, the mean error was +0.05, with a standard deviation of 0.33. For the 7 with this ion, the mean error was +0.19, with a standard deviation of 0.16. For the 6 with this ligand, the mean error was +0.02, with a standard deviation of 0.19.", "scatter": "Independent searches of one solute's outer waters scatter by about 6 kJ/mol, which here is a standard deviation of about 0.08 in the value.", "standard potential against the hydrogen electrode, in V": {"ωB97M-V": 1.41, "PBE0-D3(BJ)": 1.43, "r²SCAN-D4": 0.86}, "agreement": "The 3 methods agree in sign, and span 0.57, or 40% of ωB97M-V's value. They share the structures and the model of the water, whose errors aren't in that spread."}, {"model": "with no outer waters", "equation": "[MnCl₃(H₂O)₃] + e⁻ ⇌ [MnCl₃(H₂O)₂]⁻ + H₂O", "known_error": "Against 76 potentials that were measured, or follow from measured constants, ωB97M-V's values with no outer waters were 0.47 V off on average (83% of their mean size), with a mean error of +0.43. The other methods' average misses were: PBE0-D3(BJ) 0.36, r²SCAN-D4 0.27, LC-ωPBE-D3(BJ) 0.44, CCSD(T) 0.29 (on 12). Between like-charged cases that differ only in the ion or the ligand, the 104 changes were off by 29% of their measured mean size, and 99% of the 83 of 0.2 V or more had the right sign. Within one oxidation state, the 46 changes were off by 18% of their measured mean size, and 100% of the 35 of 0.2 V or more had the right sign. The check of ωB97M-V, whose marks were 0.3 V, 50% and 85%, was missed. For the 5 with this case's charges, the mean error was +0.32, with a standard deviation of 0.23. For the 7 with this ion, the mean error was +0.57, with a standard deviation of 0.27. For the 6 with this ligand, the mean error was +0.51, with a standard deviation of 0.38.", "standard potential against the hydrogen electrode, in V": {"ωB97M-V": 1.52, "PBE0-D3(BJ)": 1.22, "r²SCAN-D4": 0.72, "LC-ωPBE-D3(BJ)": 1.36}, "agreement": "The 4 methods agree in sign, and span 0.80, or 53% of ωB97M-V's value. They share the structures and the model of the water, whose errors aren't in that spread.", "in_another_continuum": {"ωB97M-V in C-PCM": 1.65}}], "free_energy's_parts_kJ_per_mol, with H₂ as the reductant": {"ωB97M-V energy in a vacuum": 1168.9, "ωB97M-V SMD solvation": -149.2, "the protons' cited hydration": -1112.5, "B3LYP-D4 nuclear motion, with spin and symmetry": -53.5, "total with no outer waters": -146.3, "ωB97M-V change to the model with outer waters": 10.5, "total with 12 outer waters": -135.8}, "species": [{"species": "[MnCl₃(H₂O)₃]", "spin": "quintet", "spins_tried": ["quintet"], "ωB97M-V_⟨S²⟩": 6.105, "coordination_number": 6, "shape": "octahedral", "opposite_each_other": ["Cl and Cl", "Cl and H₂O", "H₂O and H₂O"], "bonds_to_the_centre": [{"donor": "Cl", "B3LYP-D4_lengths_Å": [2.27, 2.283, 2.286], "ωB97M-V_bond_orders": [0.58, 0.51, 0.5]}, {"donor": "H₂O", "B3LYP-D4_lengths_Å": [2.094, 2.285, 2.286], "ωB97M-V_bond_orders": [0.22, 0.14, 0.14]}], "ωB97M-V_charges_e": {"Mn": 1.48, "Cl, on average": -0.59, "H₂O, on average": 0.09}, "ωB97M-V_spin_on_the_centre": 4.02, "most_positive_proton": {"on": "O", "ωB97M-V_charge_e": 0.439, "B3LYP-D4_bond_length_Å": 0.973}, "ωB97M-V_levels_eV": {"highest filled": -9.973, "lowest empty": -2.328}, "ωB97M-V_dipole_D": 12.8, "ωB97M-V_SMD_solvation_energy_kJ_per_mol": -132.1, "B3LYP-D4_zero_point_energy_kJ_per_mol": 200.6, "symmetry_number": 2, "searched": {"relaxations by the learned potential": 352, "constitutions ranked by DFT": 13, "forms that DFT began to relax": 18}, "other_forms": [{"form": "[MnCl₃(H₂O)₂]", "spin": "quintet", "shape": "square pyramidal", "donors": {"Cl": 3, "H₂O": 2}, "free_energy_above_it_with_no_outer_waters_kJ_per_mol": {"ωB97M-V": 12.2, "PBE0-D3(BJ)": 6.4, "r²SCAN-D4": 10.1, "LC-ωPBE-D3(BJ)": 5.8}}], "B3LYP-D4_harmonic_wavenumbers_cm⁻¹": "9i 87 89 105 111 123 137 145 160 166 169 191 205 237 244 306 350 365 380 389 478 522 534 654 1566 1578 1580 3718 3747 3749 3795 3824 3825", "B3LYP-D4_atoms_Å": "Mn 0.000 0.000 0.000; Cl 1.459 1.399 -1.034; Cl -1.832 0.968 -0.964; Cl 1.650 -1.137 1.094; O -0.268 1.356 1.819; O -1.347 -1.273 0.974; O 0.024 -1.562 -1.669; H -1.169 1.701 1.930; H -0.052 0.942 2.671; H -0.990 -2.149 1.204; H -2.177 -1.434 0.492; H -0.831 -1.692 -2.111; H 0.309 -2.452 -1.405", "its_clusters_with_outer_waters": [{"hydrogen_bonds_given_to_the_outer_waters": 6, "hydrogen_bonds_taken_from_them": 3, "ωB97M-V_charge_on_them_e": 0.31, "B3LYP-D4_bonds_to_the_centre_Å": {"Cl": [2.274, 2.326, 2.338], "H₂O": [1.991, 2.262, 2.29]}, "ωB97M-V_chemical_potential_less_that_with_no_outer_waters_kJ_per_mol": -5.7}], "the_first_cluster's_B3LYP-D4_atoms_Å": "Mn 0.000 0.000 0.000; Cl 1.484 1.406 -0.995; Cl -1.819 1.083 -0.965; Cl 1.726 -1.212 1.010; O -0.209 1.310 1.832; O -1.274 -1.246 0.887; O 0.023 -1.528 -1.705; H -0.971 1.008 2.379; H 0.544 1.276 2.471; H -1.187 -2.243 0.768; H -2.236 -1.026 0.954; H -0.912 -1.710 -1.990; H 0.373 -2.395 -1.382; O 1.645 -1.628 -3.939; H 1.026 -1.473 -3.186; H 1.143 -1.389 -4.733; O -1.119 -3.847 0.701; H -0.330 -4.045 0.149; H -0.899 -4.076 1.640; O -3.531 -3.698 -0.608; H -2.711 -3.827 -0.074; H -4.173 -3.317 0.010; O 1.108 -3.950 -0.933; H 1.444 -4.200 -1.834; H 1.887 -3.679 -0.423; O -2.597 -1.795 -2.366; H -2.789 -0.923 -1.977; H -2.986 -2.450 -1.734; O 1.579 1.082 3.926; H 1.208 0.208 4.151; H 1.178 1.703 4.577; O 1.989 -4.324 -3.480; H 1.866 -3.382 -3.760; H 1.379 -4.835 -4.033; O 0.081 -1.502 3.809; H -0.737 -0.965 3.721; H 0.508 -1.437 2.932; O -3.845 -0.666 1.447; H -4.448 -1.420 1.541; H -4.314 -0.027 0.886; O -0.570 -4.168 3.349; H -1.348 -4.429 3.865; H -0.392 -3.230 3.605; O 0.439 2.918 5.680; H 0.156 2.525 6.520; H -0.375 3.283 5.298; O -2.150 0.208 3.486; H -2.885 -0.073 2.900; H -2.556 0.698 4.217"}, {"species": "[MnCl₃(H₂O)₂]⁻", "spin": "sextet", "spins_tried": ["sextet"], "ωB97M-V_⟨S²⟩": 8.754, "coordination_number": 5, "shape": "trigonal bipyramidal", "opposite_each_other": ["H₂O and H₂O"], "bonds_to_the_centre": [{"donor": "Cl", "B3LYP-D4_lengths_Å": [2.396, 2.42, 2.421], "ωB97M-V_bond_orders": [0.32, 0.3, 0.3]}, {"donor": "H₂O", "B3LYP-D4_lengths_Å": [2.311, 2.311], "ωB97M-V_bond_orders": [0.12, 0.12]}], "ωB97M-V_charges_e": {"Mn": 1.31, "Cl, on average": -0.81, "H₂O, on average": 0.05}, "ωB97M-V_spin_on_the_centre": 4.76, "most_positive_proton": {"on": "O", "ωB97M-V_charge_e": 0.421, "B3LYP-D4_bond_length_Å": 0.972}, "ωB97M-V_levels_eV": {"highest filled": -9.056, "lowest empty": 0.592}, "ωB97M-V_dipole_D": 4.95, "ωB97M-V_SMD_solvation_energy_kJ_per_mol": -250.5, "B3LYP-D4_zero_point_energy_kJ_per_mol": 130.8, "symmetry_number": 6, "searched": {"relaxations by the learned potential": 704, "constitutions ranked by DFT": 21, "forms that DFT began to relax": 21}, "other_forms": [{"form": "[MnCl₃(H₂O)]⁻", "spin": "sextet", "shape": "tetrahedral", "donors": {"Cl": 3, "H₂O": 1}, "free_energy_above_it_with_no_outer_waters_kJ_per_mol": {"ωB97M-V": -3.2, "PBE0-D3(BJ)": -7.3, "r²SCAN-D4": -4.6, "LC-ωPBE-D3(BJ)": -8.8}}, {"form": "[MnCl₃(H₂O)₃]⁻", "spin": "sextet", "shape": "octahedral", "donors": {"Cl": 3, "H₂O": 3}, "free_energy_above_it_with_no_outer_waters_kJ_per_mol": {"ωB97M-V": 13.1, "PBE0-D3(BJ)": 18.0, "r²SCAN-D4": 14.8, "LC-ωPBE-D3(BJ)": 19.3}}], "B3LYP-D4_harmonic_wavenumbers_cm⁻¹": "37i 32 54 73 88 93 106 110 114 172 232 252 265 269 381 389 456 476 1570 1576 3739 3742 3817 3819", "B3LYP-D4_atoms_Å": "Mn 0.000 0.000 0.000; Cl -1.247 1.725 1.151; Cl 2.378 -0.358 0.281; Cl -1.192 -1.440 -1.499; O -0.334 -1.338 1.855; O 0.520 1.573 -1.611; H 0.521 -1.588 2.243; H 1.484 1.682 -1.661; H -0.783 -0.824 2.547; H 0.181 2.446 -1.349", "forms_compared_with_outer_waters": {"about": "Each is from its own search, and as DFT left it. Their free energies are by ωB97M-V and the learned potential's vibrations, and are unsure by about 10 kJ/mol. ", "forms": [{"form": "[MnCl₃(H₂O)₂]⁻", "spin": "sextet", "shape": "trigonal bipyramidal", "donors": {"Cl": 3, "H₂O": 2}, "free_energy_kJ_per_mol": 0}, {"form": "[MnCl₃(H₂O)₃]⁻", "spin": "sextet", "shape": "octahedral", "donors": {"Cl": 3, "H₂O": 3}, "free_energy_kJ_per_mol": 2}]}, "its_clusters_with_outer_waters": [{"hydrogen_bonds_given_to_the_outer_waters": 4, "hydrogen_bonds_taken_from_them": 9, "ωB97M-V_charge_on_them_e": -0.15, "B3LYP-D4_bonds_to_the_centre_Å": {"Cl": [2.453, 2.483, 2.486], "H₂O": [2.209, 2.216]}, "ωB97M-V_chemical_potential_less_that_with_no_outer_waters_kJ_per_mol": -11.3}], "the_first_cluster's_B3LYP-D4_atoms_Å": "Mn 0.000 0.000 0.000; Cl -1.859 1.646 -0.002; Cl 2.253 0.388 0.979; Cl -0.104 -2.242 -0.990; O -0.720 -0.745 1.950; O 0.626 0.852 -1.947; H 0.032 -1.150 2.444; H 1.585 0.705 -2.130; H -1.189 -0.180 2.620; H 0.472 1.823 -2.035; O 3.320 0.299 -2.057; H 3.891 1.037 -2.324; H 3.314 0.329 -1.080; O -2.351 -3.002 2.332; H -1.809 -2.192 2.201; H -2.760 -3.129 1.450; O -4.261 -0.942 3.114; H -4.369 -0.679 2.168; H -3.728 -1.760 3.045; O -1.349 2.982 2.915; H -1.482 2.697 1.990; H -0.419 2.716 3.120; O -3.180 -2.813 -0.348; H -3.588 -3.436 -0.969; H -2.266 -2.670 -0.679; O -4.353 -0.387 0.400; H -3.979 -1.235 0.068; H -3.638 0.264 0.257; O 1.190 2.069 3.564; H 0.973 1.309 4.154; H 1.546 1.646 2.758; O 0.265 -4.036 1.706; H -0.650 -3.889 2.028; H 0.260 -3.586 0.836; O 1.449 -1.991 3.135; H 2.053 -1.535 2.522; H 1.150 -2.807 2.661; O -0.078 3.516 -1.921; H -0.818 3.255 -1.338; H -0.504 3.834 -2.732; O -2.065 0.507 3.933; H -2.037 1.446 3.639; H -2.943 0.124 3.689; O 0.406 -0.150 5.088; H -0.521 -0.032 4.789; H 0.758 -0.863 4.519"}], "run_times": ["a search by a learned potential (OrbMol-v2, with a cheap continuum), with single points and forces by B3LYP-D4 in C-PCM water in PySCF, 2 runs (13 to 16 atoms): 164 to 187 s each on 8 vCPUs (AMD EPYC, Intel Xeon).", "relaxation of the likeliest forms by B3LYP-D4 in C-PCM water, in PySCF, 6 runs (10 to 16 atoms): 317 to 608 s each on 8 vCPUs (AMD EPYC, Intel Xeon).", "a search by a learned potential (OrbMol-v2, with a cheap continuum and a closed-shell stand-in for the centre), with single points and forces by B3LYP-D4 in C-PCM water in PySCF, 2 runs (13 atoms): 168 to 207 s each on 8 vCPUs (AMD EPYC).", "a search by a learned potential (OrbMol-v2, with a cheap continuum), with single points by B3LYP-D4 in C-PCM water in PySCF, 2 runs (3 to 10 atoms): 18 to 129 s each on 8 vCPUs (AMD EPYC, Intel Xeon).", "relaxation of the likeliest forms by B3LYP-D4 in C-PCM water, in PySCF (3 atoms): 17 s on 4 vCPUs (AMD EPYC).", "vibrations by B3LYP-D4 in C-PCM water, in PySCF, 3 runs (2 to 7 atoms): 5 to 151 s each on 4 vCPUs (AMD EPYC).", "def2-TZVPD single points in PySCF, in four functionals in SMD water, and in ωB97M-V also in C-PCM and a vacuum, 14 runs (2 to 13 atoms): 5 to 745 s each on 4 vCPUs (AMD EPYC, Intel Xeon).", "vibrations by B3LYP-D4 in C-PCM water, in PySCF, 4 runs (10 to 13 atoms): 102 to 272 s each on 16 vCPUs (AMD EPYC, Intel Xeon).", "a search of outer waters by a learned potential (OrbMol-v2, with a cheap continuum), 3 runs (46 to 49 atoms): 501 to 722 s each on 32 vCPUs (AMD EPYC, Intel Xeon).", "relaxation with outer waters by B3LYP-D4 in C-PCM water, in PySCF, 5 runs (46 to 49 atoms): 779 to 1,866 s each on 16 vCPUs (AMD EPYC).", "vibrations with outer waters by B3LYP-D4 in C-PCM water, in PySCF, 6 runs (46 to 49 atoms): 1,070 to 3,780 s each on 32 vCPUs (AMD EPYC, Intel Xeon).", "def2-TZVPD single points in PySCF, in three functionals in SMD water, 3 runs (46 to 49 atoms): 1,266 to 1,571 s each on 16 vCPUs (AMD EPYC).", "a search by a learned potential (OrbMol-v2, with a cheap continuum and a closed-shell stand-in for the centre), with single points by B3LYP-D4 in C-PCM water in PySCF (10 atoms): 91 s on 8 vCPUs (AMD EPYC).", "a search of outer waters by a learned potential (OrbMol-v2, with a cheap continuum), with a closed-shell stand-in for the centre, 2 runs (46 to 49 atoms): 828 to 1,011 s each on 32 vCPUs (AMD EPYC).", "relaxation by B3LYP-D4 in C-PCM water, in PySCF (2 atoms): 17 s on 4 vCPUs (AMD EPYC)."]}